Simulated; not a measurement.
{"formula": "CaCoTa2N4", "space_group": "Cmcm", "property": "band gap", "method": {"name": "HSE06, without phonons or spin–orbit coupling", "program": "dft", "known_error": "In our tests on 44 magnetic insulators of 3d metals, HSE06 missed the measured gap, mostly an edge of absorption, by 0.7 eV on average, and was usually too wide."}, "notes": ["HSE06's band edges were sought on its k-mesh, at points where the ground state's bands lie at or near their edges, and where its own levels pointed to a narrower gap. So a place that symmetry doesn't fix is usually taken from those bands, and is only rough.", "HSE06 can open a false gap in a magnetic chalcogenide, pnictide or intermetallic compound of V, Cr, Fe, Co or Ni that is really a metal, or make a real gap far too wide: in one of our tests three times the measured one.", "HSE06 with spin–orbit coupling isn't set up here for magnets.", "Spin–orbit coupling, which is left out, may change this gap.", "Coordinates of k are in the reciprocal axes of the conventional cell.", "The remaining notes are on the crystal's structure and ground state.", "r²SCAN can give a metal moments that are too large, or that the real one lacks, and can choose the wrong order.", "r²SCAN puts the magnetic metals Cr, Fe and Co too low in energy beside many of their compounds, so this crystal's energy above the hull may be too high."], "caution": "The crystal's structure or ground state is in some doubt; see the notes after the results.", "structure": {"cell": {"a": 3.11, "b": 10.601, "c": 10.805}, "sites": [["Ca", "4c", 0, 0.1085, 0.25], ["Co", "4c", 0, 0.8392, 0.25], ["Ta", "8f", 0, 0.3693, 0.0556], ["N", "4a", 0, 0, 0], ["N", "4c", 0, 0.443, 0.25], ["N", "8f", 0, 0.2705, 0.6071]], "relaxed_in": "r²SCAN", "starting_structure": "a calculated one from the Alexandria database"}, "values": {"band_gap_eV": 0.16, "gap_type": "indirect", "valence_top_at": "near k = (0.21, 0, 0.5)", "conduction_bottom_at": "near k = (0.18, 0.42, 0)", "least_direct_gap_eV": 0.24, "least_direct_gap_at": "near k = (0.21, 0, 0.5)", "band_gap_with_spin_orbit_eV": null}, "ground_state": {"method": "r²SCAN", "program": "dft", "energy_above_hull_meV_per_atom": 126, "band_gap_eV": 0.0, "band_gap_with_spin_orbit_eV": 0.0, "magnetic_order": "antiferromagnetic"}, "notes_on_the_results": {"notes": ["The remaining notes are on the crystal's structure and ground state.", "The ground state's bands, in r²SCAN, touch or overlap only slightly, and that functional can close a real gap."]}, "run_times": {"this_property": ["HSE06 single point with band energies, 4 runs (16 atoms, 96 k-points, spin-polarised): from 97 s (bands at 9 k-points) to 2.5 min (bands at 14 k-points) on 16 vCPUs, summing to 8.0 min.", "PBEsol+U single point, 4 runs (16 atoms, 12 k-points, spin-polarised): 6 to 9 s each on 4 vCPUs (AMD EPYC), summing to 30 s.", "PBEsol+U search for the lowest filling of the orbitals (16 atoms, 12 k-points, spin-polarised, light settings): 14 s on 4 vCPUs (AMD EPYC).", "Together these used 2.2 vCPU-hours."]}}